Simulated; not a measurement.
{"formula": "SbSe2", "space_group": "C2/m", "property": "electronic permittivity and Born charges", "method": {"name": "HSE06 perturbation theory, with the ions held, on the structure from r²SCAN+rVV10", "program": "dft", "known_error": "In our tests of HSE06 on 19 crystals without moments, the electronic permittivity was typically 2% from the measured one, and at worst 35% too low."}, "notes": ["Those differ slightly, which adds to the error of any difference between the runs, and can by itself fail a check.", "The indices and the reflectance, at normal incidence, hold well below the gap and above the vibrations, and the polarisability is by Clausius and Mossotti's relation. A single permittivity is a mean over directions, and the single index and the reflectance follow from the mean electronic permittivity. The principal indices are listed lowest first, and the birefringence is their spread.", "Tensors have x along a and y in the plane of a and b, and a Born tensor is that of the atom at its site's listed position, with a row for each direction of the field. An element's sites are numbered in the structure's order.", "The structure's stability wasn't tested in HSE06.", "The values leave out spin–orbit coupling.", "The remaining notes are on the crystal's structure and ground state.", "Without spin–orbit coupling, a narrow gap in r²SCAN+rVV10 of a compound of Sb, Te, Hg or Tl can be too wide as well as too narrow."], "caution": "Some of these results are doubtful; see the notes after them.", "values": {"electronic_permittivity": 11.4, "refractive_index": 3.38, "principal_refractive_indices": [2.705, 3.549, 3.794], "birefringence": 1.089, "reflectance_below_the_gap": 0.295, "electronic_polarisability_Å3_per_formula_unit": 15.8, "electronic_permittivity_tensor": [[8.0, 0, 1.77], [0, 14.4, 0], [1.77, 0, 11.9]], "born_charges_e": [{"site": "Sb", "mean": 4.67, "tensor": [[2.21, 0, 0.59], [0, 7.28, 0], [0.05, 0, 4.52]]}, {"site": "Se1", "mean": -2.74, "tensor": [[-2.08, 0, -0.34], [0, -3.62, 0], [-0.89, 0, -2.53]]}, {"site": "Se2", "mean": -1.93, "tensor": [[-0.13, 0, -0.24], [0, -3.66, 0], [0.84, 0, -1.99]]}]}, "structure": {"cell": {"a": 11.287, "b": 4.031, "c": 7.951, "beta": 109.73}, "sites": [["Sb", "4i", 0.1056, 0, 0.3264], ["Se", "4i", 0.3463, 0, 0.3961], ["Se", "4i", 0.389, 0, 0.927]], "relaxed_in": "r²SCAN+rVV10", "starting_structure": "a calculated one from the Alexandria database"}, "ground_state": {"method": "r²SCAN+rVV10", "program": "dft", "energy_above_hull_meV_per_atom": 10, "magnetic_order": "none"}, "notes_on_the_results": {"notes": ["Light that passes straight through the layers has indices of 3.549 and 3.794, which differ by 0.245.", "Where the gap without exact exchange is narrow or closed, as it is here, HSE06's electronic permittivity can be far off.", "The remaining notes are on the crystal's structure and ground state.", "The crystal lies 10 meV per atom above another structure of this formula, one built by analogy with a form of BiSe₂, in space group C2/m too but with its atoms arranged differently."]}, "run_times": {"this_property": ["HSE06 single point (6 atoms, 60 k-points): 16 s on 16 vCPUs (AMD EPYC).", "HSE06 DFPT permittivity and Born charges with their ground state (6 atoms, 60 k-points): 12 min on 16 vCPUs (AMD EPYC).", "HSE06 DFPT permittivity and Born charges with their ground state (6 atoms, 225 k-points, 384-point k-mesh for the field's response in a reduced basis, 2,240-point k-mesh for the sum of the electric susceptibility, 18-point k-mesh for the exact exchange in that response): 72 min on 32 vCPUs (Intel Xeon).", "r²SCAN DFPT permittivity and Born charges with their ground state (6 atoms, 60 k-points): 52 s on 16 vCPUs (AMD EPYC).", "r²SCAN DFPT permittivity and Born charges with their ground state (6 atoms, 144 k-points, 450-point k-mesh for the density and further k-points of its own for the field's response): 72 s on 16 vCPUs (AMD EPYC).", "Together these used 42 vCPU-hours."]}}